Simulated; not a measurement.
{"formula": "K2LiTl3Cl6", "space_group": "C2/m", "property": "refractive index and optical absorption", "method": {"name": "r²SCAN+rVV10 by independent particles, moved to HSE06's gap, without excitons, local fields, phonons or spin–orbit coupling", "program": "dft", "known_error": "In our tests on 54 crystals with direct gaps over 1.2 eV, it missed the refractive index measured below the gap by 3% on average, while Abbe numbers were about a quarter too high, and absorption near the edge was often only half the measured."}, "notes": ["If p, d or f levels of Tl form a band edge, spin–orbit coupling mixes them, which can brighten a weak or forbidden transition, though not one that parity forbids, and can shrink the spread between polarisations.", "The onsets share the error of HSE06's gap. In our tests on ten halides of Tl or Pb, HSE06 without spin–orbit coupling missed the measured gap by 0.3 eV on average, either way.", "In our tests on five halides of Tl or Pb, HSE06's gap with the coupling was 0.4 to 1.0 eV narrower than the measured one.", "Coordinates of k are in the reciprocal axes of the conventional cell.", "The remaining notes are on the crystal's structure and ground state.", "Without spin–orbit coupling, the gap in r²SCAN+rVV10 of a halide of Tl or Pb is typically about 10% too narrow.", "With spin–orbit coupling a gap in r²SCAN+rVV10 is usually too narrow, so it needn't be nearer the real one than the gap without."], "caution": "Some of these results are doubtful; see the notes after them.", "values": {"refractive_index_at_long_wavelengths": 1.87, "electronic_permittivity": 3.5, "refractive_index_at_589_nm": 1.92, "refractive_index_at_589_nm_by_polarisation": {"along a": 1.91, "along b": 1.91, "perpendicular to the ab plane": 1.94}, "birefringence_at_long_wavelengths": 0.022, "birefringence_at_589_nm": 0.023, "abbe_number": 24, "onset_of_direct_absorption_at_1_per_μm_eV": 4.57, "onset_above_band_gap_eV": 0.34, "onset_of_direct_absorption_at_10_per_μm_eV": 4.88, "direct_absorption_at_589_nm_per_μm": 0, "efficiency_of_an_ideal_solar_cell_0.5_μm_thick_by_direct_absorption_percent": 0.0}, "structure": {"cell": {"a": 7.496, "b": 12.65, "c": 7.587, "beta": 108.63}, "sites": [["K", "4g", 0, 0.3369, 0], ["Li", "2a", 0, 0, 0], ["Tl", "2d", 0, 0.5, 0.5], ["Tl", "4h", 0, 0.1773, 0.5], ["Cl", "4i", 0.2245, 0, 0.7509], ["Cl", "8j", 0.2127, 0.1454, 0.2092]], "relaxed_in": "r²SCAN+rVV10", "starting_structure": "a calculated one from the Alexandria database"}, "ground_state": {"method": "r²SCAN+rVV10", "program": "dft", "energy_above_hull_meV_per_atom": 48, "magnetic_order": "none"}, "notes_on_the_results": {"notes": ["Every transition is moved up by 0.61 eV, which makes the least direct gap 4.45 eV, as in HSE06. The band gap in HSE06 is 4.23 eV, and without phonons nothing is absorbed between the two.", "The transition across r²SCAN+rVV10's least direct gap, at the zone-boundary point k = (0, 1, 0), is forbidden or nearly so: its Kane energy 2|p|²/m is under 0.01 eV. The first transition at that point whose mean Kane energy is 1 eV or more lies 0.83 eV higher.", "Some polarisation reaches 1 per μm at 4.49 eV, and at 4.64 eV all of them do, a spread of 0.15 eV. The first polarisation lies nearly perpendicular to the ab plane and the last along b, 90° apart.", "Up to 11 eV, the mean ε₂, smoothed by 0.1 eV, has peaks of 2.3 at 5.1 eV, 5.2 at 6.6 eV and 3.7 at 8.7 eV.", "Spin–orbit coupling, which is left out, narrows the least direct gap by 0.19 eV, and may move the onsets by as much."]}, "run_times": {"this_property": ["HSE06 single point with band energies (12 atoms, 3×3×3 k-mesh, bands at 7 k-points): 19 s on 16 vCPUs (Intel Xeon).", "r²SCAN+rVV10 single point with independent-particle optics (12 atoms, 60 k-points, 30-point k-mesh for the optics, 112 bands, k·p interpolation between the k-points): 84 s on 4 vCPUs (Intel Xeon).", "r²SCAN+rVV10 single point with independent-particle optics (12 atoms, 60 k-points, 1 k-point for the optics, 30 empty bands): 43 s on 4 vCPUs (Intel Xeon).", "Together these used 14 vCPU-minutes."]}}